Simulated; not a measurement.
{"formula": "AlCl3", "space_group": "C2/m", "property": "relaxed structure and ground state", "method": {"name": "revPBE+D3", "program": "dft", "in_general": "The crystal is relaxed with density functional theory in a plane-wave PAW code, using revPBE+D3, with spin. That is revPBE, a GGA functional, with the D3(BJ) correction for dispersion forces. DFT starts from a learned potential's guess (PET-MAD or PET-OMat) where that lies near the starting structure, and from the starting structure too where the guess goes far. A few collinear magnetic orders are tried wherever a moment survives, and the relaxation keeps the starting symmetry unless such an order lowers it. All this is at 0 K, for perfectly ordered crystals, without zero-point energy, spin–orbit coupling or a Hubbard U."}, "values": {"volume_Å3_per_atom": 21.99, "density_g_per_cm3": 2.52, "formation_energy_eV_per_atom": -1.648, "band_gap_eV": 5.17, "least_direct_gap_eV": 5.25, "magnetic_order": "none"}, "structure": {"cell": {"a": 5.921, "b": 10.25, "c": 6.112, "beta": 108.44}, "sites": [["Al", "4g", 0, 0.1666, 0], ["Cl", "4i", 0.2197, 0, 0.2312], ["Cl", "8j", 0.2482, 0.177, 0.771]], "relaxed_in": "revPBE+D3", "starting_structure": "a measured one from the Crystallography Open Database", "before_relaxation": {"space_group": "C2/m", "cell": {"a": 5.914, "b": 10.234, "c": 6.148, "beta": 108.25}, "sites": [["Al", "4g", 0, 0.1662, 0], ["Cl", "4i", 0.2147, 0, 0.2263], ["Cl", "8j", 0.2482, 0.1787, 0.7752]]}}, "measured": ["Measured at an unlisted temperature: a = 5.914 Å, b = 10.234 Å, c = 6.148 Å and β = 108.25° (Zhurnal Neorganicheskoi Khimii 37, 266, 1992; COD 1535669). The relaxed volume is 0.4% smaller. In the measured cell, the relaxed fractional coordinates put every atom within 0.04 Å of its measured place."], "notes_on_the_results": {"notes": ["Relaxed AlCl₃: space group C2/m, 8 atoms in the primitive cell, 21.99 Å³ per atom, 2.52 g/cm³", "Neighbours: Al has 6 Cl at 2.33 Å [AlCl₆ octahedron, angles 86 to 93°]. Cl1 has 2 Al at 2.33 Å (94° apart). Cl2 has 2 Al at 2.33 Å (94° apart). The shortest Al–Al distance is 3.41 Å.", "The strongest bonds, judged by their lengths, form layers, and the shortest contact between those is Cl–Cl at 3.64 Å.", "Formation energy: −1.648 eV per atom, from fcc Al (space group Fm-3m) and Cl₂ molecules.", "Magnetism: no moments survive from a start with parallel spins.", "Band gap (revPBE+D3): 5.17 eV, indirect, from the zone-boundary point k = (0, 1, 0) to the zone-boundary point k = (0.5, 0.5, −0.5). The least direct gap is 5.25 eV, at the zone-boundary point k = (0, 1, 0). Here k is in the reciprocal axes of the conventional cell."]}, "run_times": {"this_calculation": ["revPBE+D3 single point (8 atoms, 60 k-points, spin-polarised): 4 s on 4 vCPUs (AMD EPYC).", "revPBE+D3 relaxation (8 atoms, 60 k-points, 6 steps): 5 s on 4 vCPUs (AMD EPYC).", "revPBE+D3 relaxation (8 atoms, 240 k-points, 2 steps): 7 s on 16 vCPUs (AMD EPYC).", "revPBE+D3 single point with band energies, 2 runs (8 atoms, 60 k-points): 3 s (bands at 12 k-points) and 5 s (bands at 95 k-points) on 4 vCPUs (AMD EPYC).", "s-dftd3, D3 dispersion energies at several volumes (8 atoms): 1 s on 4 vCPUs (AMD EPYC).", "Together these used 3.1 vCPU-minutes."]}}